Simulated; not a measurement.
{"formula": "SrNbO3", "space_group": "P4/mbm", "property": "optical response and colour of a metal", "method": {"name": "r²SCAN", "program": "dft", "known_error": "In our tests on 21 metals, its reflectance near 633 nm missed the measured one by 4 percentage points in the median, but by 19 to 28 in copper, TiN and AuAl₂, and in an earlier test by 38 in VN."}, "notes": ["The spectrum is that of independent particles, without local fields or spin–orbit coupling. The free electrons' damping isn't calculated, but taken as 0.1 eV. The transitions between bands are smeared by 0.1 eV, and their lifetimes, which would smooth peaks and dips, are left out.", "A reflectance is a flat surface's at normal incidence, and the colour is that of its mirror reflection in daylight. They and ε are means over polarisations. The film is free-standing and has that mean ε, and the sunlight is AM1.5G. The sphere is far smaller than the wavelength, and a value for a range is a mean over photon energy. The dip is the lowest clear local minimum from 390 to 750 nm, and its place is only rough.", "Correlation, which makes the electrons of a narrow d band heavier, is left out, so the real plasma energies are probably lower.", "The lowest plasmon is taken as the first energy at which ε₁ rises through zero with an ε₂ under 2, or under 5 if that zero is sharp. The strongest peak of energy loss can lie far higher.", "The remaining notes are on the crystal's structure and ground state.", "A measured crystal that otherwise matches it is reported with a distortion to a lower symmetry, which the calculated one lacks."], "structure": {"cell": {"a": 5.678, "c": 4.06}, "sites": [["Sr", "2c", 0, 0.5, 0.5], ["Nb", "2a", 0, 0, 0], ["O", "2b", 0, 0, 0.5], ["O", "4g", 0.2189, 0.7189, 0]], "relaxed_in": "r²SCAN", "starting_structure": "a calculated one from the Alexandria database"}, "values": {"unscreened_plasma_energy_of_free_electrons_eV": 4.74, "least_unscreened_plasma_energy_over_polarisations_eV": 4.68, "polarisation_of_plasmon_and_onset": "none, as they are those of the mean ε", "lowest_plasmon_eV": 2.22, "interband_onset_eV": null, "width_of_clear_window_above_plasmon_eV": 2.71, "reflectance_percent": {"450 nm": 4, "550 nm": 20, "633 nm": 81, "650 nm": 83}, "permittivity_at_633_nm": {"ε1": -1.5, "ε2": 0.32}, "dip_in_reflectance": {"wavelength_nm": 500, "reflectance_percent": 0}, "interband_ε2": {"0.5 eV": 1.0, "0.75 eV": 0.28, "1 eV": 0.11, "1.25 eV": 0.05, "1.5 eV": 0.03, "2 eV": 0.02, "3 eV": 0.52, "5 eV": 1.5}, "plasmonic_quality_−ε1/ε2_at_633_nm": 4.6, "colour_CIELAB": {"L*": 65, "a*": 48, "b*": 75, "C*": 89}, "sunlight_absorbed_by_an_opaque_piece_percent": 35, "daylight_through_a_10_nm_film_percent": 97, "width_of_hyperbolic_range_eV": 0.0, "absorption_of_a_small_sphere_in_water_um2_per_um3": {"400 to 700 nm": 12, "700 to 1350 nm": 51}, "mean_interband_ε2_from_800_to_2500_nm": 0.21}, "ground_state": {"method": "r²SCAN", "program": "dft", "energy_above_hull_meV_per_atom": 0, "magnetic_order": "none"}, "notes_on_the_results": {"notes": ["The free electrons' plasma energy is 4.74 eV (4.7 across c and 4.9 along c). With the transitions between bands, the lowest plasmon lies at 2.22 eV, where the mean ε₁ rises through zero and ε₂, with the free electrons' part, is 0.22. By axis, the lowest plasmons are: 2.20 eV across c and 2.28 eV along c.", "Up to 8 eV, the mean ε₂ of the transitions between bands has local peaks of 0.52 at 3.0 eV and 6.7 at 6.3 eV. It is already over 1 at 0.3 eV, the lowest energy that is looked at, so no onset is given. But it falls under 1 higher up. Counting only energies below 5 eV, it stays there longest from 0.51 eV, and that stretch ends at 4.93 eV. It stays under 1 from the plasmon up to 4.93 eV, which is a clear window of 2.71 eV.", "At 633 nm, depending on the polarisation, it reflects 79% across c and 84% along c, a contrast of 5 points.", "Between 0.5 and 5 eV, a small sphere of it in water absorbs with its most prominent peak at 1.68 eV, where its cross-section for each volume is 294 μm² per μm³ and ε is −3.5 + 0.49i for the polarisation that absorbs most. The sphere's plasmon needs ε₁ near −3.5 and a small ε₂.", "From 2.20 eV to 2.27 eV, ε₁ is negative for one polarisation and positive for another. But to count as hyperbolic it has to be larger in size than ε₂ in both, and no such range is 0.05 eV wide. Within that stretch it comes nearest at 2.24 eV, where ε is 0.20 + 0.21i across c and −0.17 + 0.23i along c."]}, "run_times": {"this_property": ["r²SCAN single point with independent-particle optics (10 atoms, 448 k-points, 62 empty bands): 22 min on 4 vCPUs (AMD EPYC)."]}}